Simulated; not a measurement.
{"formula": "TcCl2F5", "space_group": "P-1", "property": "magnetic ground state among collinear orders", "method": {"name": "r²SCAN+rVV10", "program": "dft", "known_error": "On insulators without a U in our tests, it told rightly whether a magnet has a net moment or is an antiferromagnet in 124 of 135, missed measured ordered moments by 0.4 μB on average, and gave an order to 9 of 22 that really have none. Its competing phases and elements may have used any of our builds. Put on one zero, their energies agreed within 0.13 meV per atom in nine of ten, but about one magnetic run in fifty ended in another state."}, "notes": ["The moments are spins alone, and a site's is that within a sphere whose radius is about 0.4 of its atom's shortest bond. That holds only a third to three quarters of a 4d or 5d ion's spin.", "A label such as F2 counts that element's sites, in the structure's order.", "Without a U, the gap in r²SCAN+rVV10 of a compound with moments on an open d shell can be several times too narrow."], "caution": "Some of these results are doubtful; see the notes after them.", "structure": {"cell": {"a": 3.952, "b": 6.223, "c": 6.892, "alpha": 81.24, "beta": 71.49, "gamma": 69.01}, "sites": [["Tc", "1a", 0, 0, 0], ["Cl", "2i", 0.3382, 0.4644, 0.6347], ["F", "1d", 0.5, 0, 0], ["F", "2i", 0.1482, 0.6833, 0.0351], ["F", "2i", 0.1679, 0.9742, 0.7209]], "relaxed_in": "r²SCAN+rVV10", "starting_structure": "a calculated one from the Alexandria database"}, "values": {"magnetic_order": "antiferromagnetic", "kind_of_order_is_decided_in_this_method": true, "net_moment_μB_per_formula_unit": 0.0, "site_moments_μB": {"Tc": [1.08, -1.08], "F2": [0.06, -0.06], "F3": [0.07, -0.07]}, "list_of_orders": [{"order": "the ground state's order (spins opposed in all of the Tc–Tc pairs at 3.97 Å, none at 6.06 Å and all at 6.78 Å)", "energy_meV_per_magnetic_atom": -40}, {"order": "spins opposed in all of the Tc–Tc pairs at 3.97 Å, none at 6.06 Å and none at 6.78 Å", "energy_meV_per_magnetic_atom": -40}, {"order": "spins opposed in all of the Tc–Tc pairs at 3.97 Å, all at 6.06 Å and none at 6.78 Å", "energy_meV_per_magnetic_atom": -40}, {"order": "spins opposed in all of the Tc–Tc pairs at 3.97 Å, all at 6.06 Å and all at 6.78 Å", "energy_meV_per_magnetic_atom": -40}, {"order": "parallel spins", "energy_meV_per_magnetic_atom": 0}]}, "ground_state": {"method": "r²SCAN+rVV10", "program": "dft", "energy_above_hull_meV_per_atom": 31}, "notes_on_the_results": {"notes": ["By their coarse meshes of k-points, the list's energies can be several meV off.", "Started from a learned potential's guess instead, DFT relaxes the crystal into another form, with space group P-1 and 18.49 Å³ per atom, which is 5 meV per atom lower. That form is antiferromagnetic, with moments of up to 1.06 μB within atomic spheres.", "Spins are opposed in all of the Tc–Tc pairs at 3.95 Å. The spins form alternating (110) layers, 3.6 Å apart. The pairs that F bridges at over 140° are Tc–F–Tc at 3.95 Å (180°), all opposed.", "This is the lowest state found from 13 collinear starts. The list's distances and energies, per Tc, are from rougher runs with fewer k-points, on the structure relaxed from parallel spins. With the two compared states relaxed and with the full k-points, this state lies 42 meV per Tc below parallel spins. The list leaves out further states, from −0.7 up."]}}